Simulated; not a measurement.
{"formula": "BaIr2SnSb", "space_group": "P2_1/m", "property": "electric field gradients and quadrupole couplings", "method": {"name": "r²SCAN", "program": "dft", "known_error": "These runs use's own PAW data, which differ from the ground state's."}, "notes": ["The gradients are for atoms at rest. Vzz is the tensor's principal value of largest size. A coupling is the size of eQVzz/h, for the isotope's tabulated quadrupole moment Q (Stone, IAEA, INDC(NDS)-0833, 2021). A site's number counts its element's sites in the structure's order.", "Spin–orbit coupling is left out, which can move the gradients at and beside Ir, Sn and Sb. In our tests it moved some heavy elements' by next to nothing, and Bi's in Bi₂Se₃ by over half."], "caution": "Some of these results are doubtful; see the notes after them.", "structure": {"cell": {"a": 4.74, "b": 4.597, "c": 10.7, "beta": 91.88}, "sites": [["Ba", "2e", 0.2369, 0.25, 0.2472], ["Ir", "2e", 0.2632, 0.25, 0.6295], ["Ir", "2e", 0.8134, 0.25, 0.0059], ["Sn", "2e", 0.7528, 0.25, 0.5021], ["Sb", "2e", 0.295, 0.25, 0.8812]], "relaxed_in": "r²SCAN", "starting_structure": "a calculated one from the Open Quantum Materials Database"}, "values": {"sites": {"Ba": {"Vzz_1e21_V_per_m2": 3.49, "asymmetry": 0.69, "isotope": "137Ba", "quadrupole_coupling_size_MHz": 19.9, "highest_NQR_line_MHz": 10.7}, "Ir1": {"Vzz_1e21_V_per_m2": 9.05, "asymmetry": 0.71, "Vzz_axis": "along b", "isotope": "191Ir", "quadrupole_coupling_size_MHz": 179, "highest_NQR_line_MHz": 96.5}, "Ir2": {"Vzz_1e21_V_per_m2": 16.3, "asymmetry": 0.37, "Vzz_axis": "at 71° to its shortest bond (to Sb)", "isotope": "191Ir", "quadrupole_coupling_size_MHz": 322, "highest_NQR_line_MHz": 164}, "Sn": {"Vzz_1e21_V_per_m2": -8.62, "asymmetry": 0.01}, "Sb": {"Vzz_1e21_V_per_m2": 8.8, "asymmetry": 0.28, "isotope": "121Sb", "quadrupole_coupling_size_MHz": 116, "highest_NQR_line_MHz": 34.2}}}, "ground_state": {"method": "r²SCAN", "program": "dft", "energy_above_hull_meV_per_atom": 76, "magnetic_order": "none"}, "notes_on_the_results": {"notes": ["By Löwdin's projections in the DFT code, Ir1's d orbitals hold 8.26 electrons, and dxy + dx²−y² − (dxz + dyz)/2 − dz² is +0.01, with z along the axis of Vzz; Ir2's d orbitals hold 8.22 electrons, and dxy + dx²−y² − (dxz + dyz)/2 − dz² is −0.15, with z along the axis of Vzz. These counts move charge from anions to cations, so they compare only between sites with like neighbours, and to about 0.03 electron. A positive imbalance makes Vzz more positive, but uneven p orbitals, which aren't counted, often outweigh it.", "The gradient at Ir1 and Ir2 is less sure than the known error says.", "At Ba, Sn and Sb, a coarser mesh of k-points may change the gradient by up to a quarter, or by 0.04 × 10²¹ V/m² where it is small."]}, "run_times": {"this_property": ["r²SCAN single point with electric field gradients (10 atoms, 1,690 k-points): 48 s on 16 vCPUs (Intel Xeon).", "r²SCAN single point with electric field gradients on a coarser k-mesh as a check (10 atoms, 784 k-points): 3.0 min on 4 vCPUs (Intel Xeon).", "r²SCAN single point (10 atoms, 384 k-points): 18 s on 16 vCPUs (AMD EPYC).", "Together these used 30 vCPU-minutes."]}}